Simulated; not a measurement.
{"step": "Al(CH3)* → Al* + CH3*", "face": "γ-TiAl(110)", "about": "Part of a network of reactions for the thermal atomic layer deposition of TiAl on itself. The slab was cut from the crystal at rev-vdW-DF2's lattice (a = 2.808, c = 4.064 Å), and is 8.4 Å thick, with its lowest 57% of atoms held and Al outermost. Its indices are those of the usual four-atom cell, whose a is √2 times that one. In rev-vdW-DF2 it had the lowest surface energy, by only 1 to 3%, of 8 endings of 5 low-index faces that aren't polar, each in its smallest cell, at chemical potentials midway between those of the film's equilibria with its two neighbouring solids. In rev-vdW-DF2's tests of this slab with Cl, CO and an adatom, a finer k-mesh than the energies' moved an energy of adsorption by up to 0.02 eV (1.3%), a wider cell (where the site was the same) by 0.02 eV (1.4%), and more held layers by 0.09 eV (6.0%), where the percentages are of those energies' mean size. The film is taken to be this form of the crystal, though it may grow in another, or be amorphous. The clean slab has no moment in rev-vdW-DF2, but r²SCAN+rVV10 has a magnetic state that is 5 meV an atom lower, which isn't used.", "method": "Plane-wave PAW DFT in our DFT code. rev-vdW-DF2 made the structures and vibrations, from starts that learned potentials proposed, and r²SCAN+rVV10, optB88-vdW and RPBE are single points on those structures. optB88-vdW is close kin to rev-vdW-DF2, so their agreement shows little, and RPBE has no dispersion, so it binds large fragments too weakly. A star marks what is adsorbed. Each fragment is alone in its cell on a clean face, where a film that grows is crowded and rough. Energies are electronic, with no zero-point energy unless they say so. The slab is Al48Ti36, with its lowest 48 atoms held, in a cell of 1.37 nm² by 25 Å, with a dipole correction. Its k-mesh is 2×2 shifted for structures and 3×3 for energies, which are extrapolated from a Gaussian smearing of 0.2 eV. Each energy had a search for lower electronic states. rev-vdW-DF2's also tested for a magnet, and the other methods have spin only where it found one. Wavenumbers are with the slab held still, so by the reduced mass the stretch of a bond to one of its atoms is too low, by up to about half where that atom is much the lighter. Reactants and products are each at their lowest found, and apart, from runs that aren't among those timed here. Atoms count as bonded within 1.22 times the sum of their covalent radii plus 0.1 Å, and hollows of different stacking aren't told apart.", "search": "The learned potential PET-MAD began 18 scans and 40 guesses with the bonds half made, and refined the lowest, which it also tried at 24 other places. Another learned potential climbed from 32 copies of the lowest tops. DFT tried 1 of the lowest paths, and a lower one may exist. Moves between sites and conformers are taken to be faster than the step. One calculator jumped between all these structures, which is the likely cause of any warning on its trajectory's energy.", "known_errors": ["Against 15 barriers of small molecules on Ru, Rh, Ir and NiAl, derived from measurements (three are those of functionals that match molecular beams, one of them RPBE), the mean absolute error was 0.41 eV (46% of the mean size) in rev-vdW-DF2, 0.50 (55%) in r²SCAN+rVV10, 0.35 (39%) in optB88-vdW and 0.16 (18%) in RPBE. On average rev-vdW-DF2 put the 7 from the gas 0.56 eV (77%) too low, the 5 splittings on the surface 0.29 eV (31%) too low and the 3 recombinations 0.28 eV (22%) too high. In rev-vdW-DF2, 29 differences between them of over 0.2 eV (0.87 on average) were 58% off, and 86% had the right sign. So rev-vdW-DF2 missed our pass mark (0.2 eV and 25%, with differences under 50% off and 85% right in sign). RPBE met it. Trends between faces are barely tested. No measured case had a halogen, a precursor or a large ligand, or was on Mo or a silicide.", "In all 26 whole reactions that were checked against tabulated enthalpies (of metal halides, carbonyls and RuO₄), all four methods put the way from the gaseous precursor to the film too far uphill, by a mean 1.6 to 1.9 eV a molecule (47% to 57% of the mean size). Their spread doesn't show this error, and how it's shared among the steps is unknown.", "A random 162 steps were searched again on PET-MAD alone, about three times as hard and from another seed. In rev-vdW-DF2 its top was over 0.1 eV lower (about 14% of a typical barrier) in 24, and that much higher in 11. Only 10 of the lower ones were converged saddles that lead to the products, and those were at most 0.5 eV lower.", "As a test of the program alone, VASP made r²SCAN+rVV10 single points on the same structures for 1099 steps of smaller fragments without spin. Its barriers differed from our DFT code's by a mean 0.004 eV (0.6% of their mean size), and by at most 0.03."], "outcome": "The top is a saddle that was converged on DFT's forces, with a negative curvature along its mode. DFT relaxations from its two sides gave the structures before and after it. Those could stop at 0.05 eV/Å, so either may be a shelf and no true minimum.", "top_above_the_reactants_eV": {"rev-vdW-DF2": 1.23, "r²SCAN+rVV10": 1.4, "optB88-vdW": 1.22, "RPBE": 1.28, "range": "0.18 eV, 14% of their mean size (0.18 eV without RPBE)"}, "reaction_energy_eV": {"rev-vdW-DF2": 1.11, "r²SCAN+rVV10": 1.29, "optB88-vdW": 1.08, "RPBE": 1.13, "range": "0.21 eV, 18% of their mean size (0.21 eV without RPBE)", "signs": "agree"}, "rates": {"about": "By transition-state theory, at kT/h over the highest in free energy of the top and the two sides, with no tunnelling, diffusion or count of equivalent paths. Where two fragments meet, a constant is per site, and is to be multiplied by both coverages. The adsorbate's atoms vibrate harmonically on a rigid slab, with imaginary modes and those under 50 cm⁻¹ raised to that, which understates the entropy of what is loosely bound.", "°C": [200, 300, 400], "forward": {"rev-vdW-DF2_zero_point_change_to_the_top_eV": -0.03, "rev-vdW-DF2_prefactor_over_the_top_at_300_°C_per_s": "1.2e+12", "log10_rate_constant_per_s": {"rev-vdW-DF2": [-0.7, 1.6, 3.1], "r²SCAN+rVV10": [-2.5, 0.0, 1.9], "optB88-vdW": [-0.6, 1.6, 3.2], "RPBE": [-1.2, 1.1, 2.8], "range": [1.9, 1.6, 1.3], "range_without_RPBE": [1.9, 1.6, 1.3]}}, "backward": {"rev-vdW-DF2_zero_point_change_to_the_top_eV": -0.01, "rev-vdW-DF2_prefactor_over_the_top_at_300_°C_per_s": "7.9e+11", "log10_rate_constant_per_s": {"rev-vdW-DF2": [10.7, 10.9, 11.1], "r²SCAN+rVV10": [10.8, 11.0, 11.1], "optB88-vdW": [10.5, 10.7, 10.9], "RPBE": [10.5, 10.7, 10.9], "range": [0.3, 0.3, 0.2], "range_without_RPBE": [0.3, 0.3, 0.2]}}}, "in_rev-vdW-DF2": {"apart": {"Al(CH3)*": "Al to 4 Al and 1 Ti", "Al*": "Al to 4 Al and 1 Ti", "CH3*": "C to 1 Al"}, "along_the_path": {"before": {"eV_against_the_top_on_the_structures_mesh": -1.2, "parting_Al1–C2_Å": 1.97, "bonded": "Al to 4 Al and 1 Ti"}, "top": {"eV_against_the_top_on_the_structures_mesh": 0.0, "parting_Al1–C2_Å": 2.68, "bonded": "Al to 4 Al and 1 Ti; C to 1 Al"}, "after": {"eV_against_the_top_on_the_structures_mesh": -0.11, "parting_Al1–C2_Å": 3.54, "bonded": "Al to 4 Al and 2 Ti; C to 1 Al"}}, "at_the_top": {"bonds_to_the_slab_Å": {"Al1–Ti(s)": [2.58], "Al1–Al(s)": [2.68, 2.69, 2.88, 2.91], "C2–Al(s)": [2.08]}, "own_bonds_Å": {"C2–H3": 1.1, "C2–H4": 1.11, "C2–H5": 1.1}, "bader_charge_e": -0.87, "bader_charges_e": {"Al1": -0.11, "C2": -0.75, "H3": -0.01, "H4": 0.01, "H5": -0.01}, "work_function_eV": {"clean": 4.29, "with_it": 4.24}, "d_band_centre_of_the_bonded_atoms_when_clean_eV": 1.13, "moment_of_the_cell_μB": 0.49, "largest_move_of_a_slab_atom_Å": 0.37, "wavenumbers_cm-1": "127i 99 100 112 183 225 392 502 630 1163 1384 1389 2881 2939 2986", "structure_Å": "Al1 0.00 0.00 1.15; C2 2.06 -1.19 2.38; H3 2.29 -0.25 2.90; H4 2.91 -1.88 2.59; H5 1.19 -1.66 2.86; Ti(s) 0.12 0.22 -1.41; Al(s) 2.25 -1.20 0.30; Al(s) -2.16 -1.18 0.05; Al(s) 2.10 1.63 -0.03; Al(s) -2.10 1.59 -0.01"}}, "doubts": ["Some of these results are doubtful; see the notes after them."], "notes_on_the_results": {"doubts": ["The top has a moment, but r²SCAN+rVV10 would make the whole slab a magnet. So that method ran without spin, and its energy includes rev-vdW-DF2's change with spin, of -0.00 eV.", "The top has a moment in RPBE that differs from rev-vdW-DF2's by over 2 μB, so that energy may include the slab's own magnetism."]}, "run_times": ["a search for a fragment's poses with the learned potential PET-MAD (89 atoms): 190 s on 16 vCPUs (Intel Xeon).", "a search for a step's saddles with the learned potential PET-MAD (89 atoms): 941 s on 16 vCPUs (AMD EPYC).", "rev-vdW-DF2 search for a saddle and its ends in our DFT code, with the learned potential PET-MAD choosing the steps (89 atoms): 880 s on 16 vCPUs (Intel Xeon).", "rev-vdW-DF2 relaxation of a slab in our DFT code (84 atoms): 24 s on 16 vCPUs (AMD EPYC).", "rev-vdW-DF2 single point on a slab in our DFT code, with a search for lower electronic states, 4 runs (84 to 89 atoms): 22 to 547 s each on 16 vCPUs (AMD EPYC, Intel Xeon).", "r²SCAN+rVV10 single point on a slab in our DFT code, with a search for lower electronic states, 2 runs (84 to 89 atoms): 85 to 130 s each on 16 vCPUs (AMD EPYC).", "optB88-vdW single point on a slab in our DFT code, with a search for lower electronic states, 2 runs (84 to 89 atoms): 35 to 1,195 s each on 16 vCPUs (AMD EPYC, Intel Xeon).", "RPBE single point on a slab in our DFT code, with a search for lower electronic states, 2 runs (84 to 89 atoms): 26 to 321 s each on 16 vCPUs (AMD EPYC).", "searches for saddles and their ends with a learned potential, and not DFT (89 atoms): 39 s on one shared H100.", "rev-vdW-DF2 force constants of an adsorbate by finite differences in our DFT code (89 atoms): 378 s on 16 vCPUs (AMD EPYC)."]}